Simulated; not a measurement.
{"formula": "K3AgNp2S6", "space_group": "C2/m", "property": "band gap", "method": {"name": "HSE06, without phonons or spin–orbit coupling", "program": "dft", "known_error": "We have no test on such magnets, and in our tests on four magnetic dioxides of actinides HSE06 missed the measured gap by 0.3 eV on average."}, "notes": ["Whether the gap is direct is judged in the zone of the magnetic cell, which is twice as large as the crystal's primitive cell and folds its bands.", "HSE06 with spin–orbit coupling isn't set up here for magnets.", "Spin–orbit coupling, which is left out, splits a partly filled f shell, and may change this gap markedly.", "The remaining notes are on the crystal's structure and ground state.", "A partly filled 5f shell has several states in r²SCAN, and a calculation can end in one that is up to 0.1 eV per atom above the lowest, with another gap and another ranking of the magnetic orders.", "The ground state's moments on neptunium are the spins alone, without the orbital moments that spin–orbit coupling brings. The real moments on neptunium, and their order, may be quite different, or they may vanish.", "r²SCAN puts the filled 5f levels of neptunium too high and the empty ones too low, so the real gap may be much wider than r²SCAN's.", "r²SCAN+rVV10 can choose the wrong magnetic order, or give one to a crystal that really has none."], "structure": {"cell": {"a": 6.97, "b": 12.087, "c": 7.609, "beta": 107.5}, "sites": [["K", "2a", 0, 0, 0], ["K", "4g", 0, 0.3435, 0], ["Ag", "2d", 0, 0.5, 0.5], ["Np", "4h", 0, 0.1676, 0.5], ["S", "4i", 0.2172, 0, 0.7018], ["S", "8j", 0.2459, 0.323, 0.7081]], "relaxed_in": "r²SCAN+rVV10", "starting_structure": "a calculated one from the Alexandria database"}, "values": {"band_gap_eV": 2.14, "gap_type": "indirect, but nearly direct", "least_direct_gap_eV": 2.15, "band_gap_with_spin_orbit_eV": null}, "ground_state": {"method": "r²SCAN+rVV10", "program": "dft", "energy_above_hull_meV_per_atom": 29, "band_gap_eV": 0.98, "magnetic_order": "antiferromagnetic"}, "run_times": {"this_property": ["HSE06 single point with band energies, 2 runs (24 atoms, 12 k-points, bands at 11 k-points, spin-polarised): 8.6 to 13 min each on 32 vCPUs (Intel Xeon).", "PBEsol+U single point, 2 runs (24 atoms, 6 k-points, spin-polarised): 19 s to 4.2 min each on 4 vCPUs (Intel Xeon).", "PBEsol+U search for the lowest filling of the orbitals (24 atoms, 6 k-points, spin-polarised, light settings): 13 min on 4 vCPUs (Intel Xeon).", "Together these used 13 vCPU-hours."]}}